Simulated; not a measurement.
{"formula": "HfGeS", "space_group": "P4/nmm", "property": "Seebeck coefficient against doping and temperature", "of": {"carriers": "electrons"}, "method": {"name": "Boltzmann equation at a constant relaxation time, on HSE06's bands with spin–orbit coupling, as our own script fitted them to its levels and r²SCAN's", "program": "The DFT code and BoltzTraP2 26.3.1", "known_error": "In our tests on five undoped semimetals at 300 K, it had the wrong sign in two, and missed the measured coefficients by 8 to 79 μV/K, while it gave another, Fe₂VAl, a false gap of about 1 eV. In later tests with the DFT code on ScAs and WSi₂, whose bands overlap by over 1 eV, it had the right signs, and missed their small coefficients by up to 7 μV/K. Our only test on a doped crystal whose bands overlap by over 0.1 eV in r²SCAN was Cu₃SbSe₄, which is really a semiconductor, and there it missed measured coefficients by up to 370 μV/K."}, "notes": ["BoltzTraP2 interpolated the bands from 693 k-points that symmetry leaves distinct, and misses further points near the edges by about 12 meV.", "Each mass is that of one parabolic band with as many electrons and the same conductivity or Seebeck coefficient. Those are of the electrons alone, and count the undoped crystal's own among them.", "The values without an axis are for grains of all orientations side by side.", "While one sign of carrier conducts, the coefficient depends on how the relaxation time changes with energy, and not on its length. The second set of values has scattering in proportion to the density of states, which in doped crystals missed measurements by more, nearly always falling short, and sometimes had the wrong sign. Among undoped semimetals it had the measured sign in CoSi, NbP, NbAs, TaAs and ScAs, but on r²SCAN's bands not in Fe₂VAl.", "Doping only moves the Fermi level in the static crystal's bands, which is crude at 10²¹ per cm³. Phonon drag and polarons are left out, and whether the crystal can be so doped or so heated isn't calculated."], "caution": "Some of these results are doubtful; see the notes after them.", "values": {"seebeck_coefficient_microvolt_per_K": null}, "structure": {"origin_choice": 2, "cell": {"a": 3.617, "c": 7.965}, "sites": [["Hf", "2c", 0.25, 0.25, 0.2731], ["Ge", "2a", 0.75, 0.25, 0], ["S", "2c", 0.25, 0.25, 0.6201]], "relaxed_in": "r²SCAN", "starting_structure": "a measured one from the Crystallography Open Database"}, "ground_state": {"method": "r²SCAN", "program": "dft", "energy_above_hull_meV_per_atom": 0, "magnetic_order": "none"}, "notes_on_the_results": {"notes": ["The interpolation misses further points near the edges by about 12 meV, which is more than our check allows. So the figures are only a guide, and aren't counted as this crystal's values.", "The bands are r²SCAN's, corrected by a fit to HSE06's own levels at 42 k-points. Near the edges the fit misses a point that is left out of it by about 7 meV, on average.", "The bands have an overlap of 0.41 eV, against an overlap of 0.42 eV in r²SCAN with spin–orbit coupling. A narrow gap or an overlap can change much with the method, and these results with it.", "Within 0.3 eV of their bottom, the conduction bands have minima at Γ (one valley), at a point near k = (0.27, 0.09, 0.5) (8 valleys, 0.06 eV higher), at a point near k = (0.2, 0.2, 0) (4 valleys, 0.21 eV higher) and at a point near k = (0.4, 0.04, 0) (4 valleys, 0.28 eV higher). Here k is in the reciprocal axes of the conventional cell. Valleys with a barrier of under 15 meV between them count as one.", "If the real crystal has a gap, even HSE06 may leave it too narrow or closed, since the structure was relaxed without one, which can move the bonds that set it.", "The undoped crystal's own electrons and holes change the coefficient by 10 μV/K or more up to 10²⁰ per cm³ at 300 K, up to 10²¹ at 600 K and up to 10²¹ at 900 K, and the second set's often at heavier doping and lower temperature too. Those values, of which some even have their sign reversed, hang on the overlap, and on giving electrons and holes the same relaxation time.", "The undoped values hang on the overlap, and the coefficient above all on the assumption that electrons and holes have the same relaxation time. At 300 K the two sets disagree even in its sign, so the bands alone don't settle it.", "The highest power factor is sought among the dopings of 10¹⁷ to 10²¹ per cm³ that give the coefficient the carriers' own sign, and leave the Fermi level within 0.5 eV of the overlap. At 600 and 900 K it is still rising at one of those limits. At 300, 600 and 900 K its coefficient is under 100 μV/K in size, so the carriers' own conduction of heat would leave a poor thermoelectric."]}, "run_times": {"this_property": ["r²SCAN+SOC single point with band energies, 10 runs (6 atoms, 486 k-points): from 10 s (bands at 4 k-points) to 22 s (bands at 132 k-points) on 16 vCPUs (AMD EPYC), summing to 2.7 min.", "Gaussian-process model of a hybrid's correction to the bands, 3 runs: 2 s each on 4 vCPUs (Intel Xeon), summing to 6 s.", "HSE06+SOC single point with band energies, 2 runs (6 atoms, 75 k-points, light settings): 5.8 min (bands at 12 k-points) and 7.2 min (bands at 18 k-points) on 16 vCPUs (AMD EPYC).", "BoltzTraP2, band interpolation and Boltzmann transport (6 atoms, 7 bands, 693 irreducible k-points): 27 s on 4 vCPUs (Intel Xeon).", "BoltzTraP2, band interpolation and search for valleys (6 atoms, 7 bands, 693 irreducible k-points): 26 s on 4 vCPUs (Intel Xeon).", "Together these used 4.2 vCPU-hours."]}}